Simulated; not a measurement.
{"formula": "C6H17BClN", "space_group": "P2_1", "property": "electric field gradients and quadrupole couplings", "method": {"name": "r²SCAN+rVV10", "program": "dft", "known_error": "In our tests on 74 crystals, 83 quadrupole couplings of various elements lay typically 10% from the measured ones, and within 25% four times in five, though small ones can be far off."}, "notes": ["The gradients are for atoms at rest. Vzz is the tensor's principal value of largest size. A coupling is the size of eQVzz/h, for the isotope's tabulated quadrupole moment Q (Stone, IAEA, INDC(NDS)-0833, 2021). A site's number counts its element's sites in the structure's order.", "Our tests had no ²H, and no ¹⁴N in a molecule. Where water or a CH₃, NH₃ or NH₄ group turns, a measured coupling is an average, and can be far smaller.", "The remaining notes are on the crystal's structure and ground state.", "In a crystal of molecules, the gap in r²SCAN+rVV10 was typically 35 to 45% narrower than by G₀W₀ in our tests."], "caution": "Some of these results are doubtful; see the notes after them.", "structure": {"cell": {"a": 6.027, "b": 10.487, "c": 6.926, "beta": 112.43}, "sites": [["C", "2a", 0.0117, 0, 0.3669], ["C", "2a", 0.0367, 0.9078, 0.5421], ["C", "2a", 0.0489, 0.1254, 0.836], ["C", "2a", 0.2065, 0.8521, 0.9074], ["C", "2a", 0.2643, 0.072, 0.8012], ["C", "2a", 0.4013, 0.8597, 0.1236], ["H", "2a", 0.0527, 0.5931, 0.6073], ["H", "2a", 0.0271, 0.0835, 0.9716], ["H", "2a", 0.0627, 0.8106, 0.4985], ["H", "2a", 0.0328, 0.8803, 0.909], ["H", "2a", 0.1187, 0.6141, 0.2994], ["H", "2a", 0.0797, 0.2273, 0.8683], ["H", "2a", 0.1218, 0.4623, 0.7777], ["H", "2a", 0.1251, 0.4086, 0.4226], ["H", "2a", 0.1794, 0.0126, 0.3445], ["H", "2a", 0.1881, 0.7545, 0.8488], ["H", "2a", 0.2955, 0.1222, 0.676], ["H", "2a", 0.3477, 0.8028, 0.2305], ["H", "2a", 0.3414, 0.4254, 0.114], ["H", "2a", 0.4323, 0.9568, 0.1847], ["H", "2a", 0.4261, 0.0832, 0.9417], ["H", "2a", 0.4298, 0.3216, 0.874], ["H", "2a", 0.4908, 0.4612, 0.421], ["B", "2a", 0.4987, 0.9006, 0.7225], ["N", "2a", 0.2481, 0.9328, 0.7441], ["Cl", "2a", 0.4864, 0.2249, 0.3341]], "relaxed_in": "r²SCAN+rVV10", "starting_structure": "a measured one from the Crystallography Open Database"}, "values": {"sites": {"C1": {"Vzz_1e21_V_per_m2": 0.9, "asymmetry": 0.38}, "C2": {"Vzz_1e21_V_per_m2": 3.55, "asymmetry": 0.21}, "C3": {"Vzz_1e21_V_per_m2": 0.77, "asymmetry": 0.38}, "C4": {"Vzz_1e21_V_per_m2": 3.49, "asymmetry": 0.18}, "C5": {"Vzz_1e21_V_per_m2": 3.5, "asymmetry": 0.27}, "C6": {"Vzz_1e21_V_per_m2": 0.83, "asymmetry": 0.13}, "H1": {"Vzz_1e21_V_per_m2": 2.81, "asymmetry": 0.04, "isotope": "2H", "quadrupole_coupling_size_MHz": 0.194, "highest_NQR_line_MHz": 0.148}, "H2": {"Vzz_1e21_V_per_m2": 2.83, "asymmetry": 0.04, "isotope": "2H", "quadrupole_coupling_size_MHz": 0.195, "highest_NQR_line_MHz": 0.148}, "H3": {"Vzz_1e21_V_per_m2": 2.7, "asymmetry": 0.07, "isotope": "2H", "quadrupole_coupling_size_MHz": 0.187, "highest_NQR_line_MHz": 0.143}, "H4": {"Vzz_1e21_V_per_m2": 2.66, "asymmetry": 0.08, "isotope": "2H", "quadrupole_coupling_size_MHz": 0.184, "highest_NQR_line_MHz": 0.141}, "H5": {"Vzz_1e21_V_per_m2": 2.75, "asymmetry": 0.03, "isotope": "2H", "quadrupole_coupling_size_MHz": 0.19, "highest_NQR_line_MHz": 0.144}, "H6": {"Vzz_1e21_V_per_m2": 2.82, "asymmetry": 0.04, "isotope": "2H", "quadrupole_coupling_size_MHz": 0.195, "highest_NQR_line_MHz": 0.148}, "H7": {"Vzz_1e21_V_per_m2": 2.79, "asymmetry": 0.03, "isotope": "2H", "quadrupole_coupling_size_MHz": 0.193, "highest_NQR_line_MHz": 0.146}, "H8": {"Vzz_1e21_V_per_m2": 2.63, "asymmetry": 0.08, "isotope": "2H", "quadrupole_coupling_size_MHz": 0.182, "highest_NQR_line_MHz": 0.14}, "H9": {"Vzz_1e21_V_per_m2": 2.82, "asymmetry": 0.02, "isotope": "2H", "quadrupole_coupling_size_MHz": 0.195, "highest_NQR_line_MHz": 0.147}, "H10": {"Vzz_1e21_V_per_m2": 2.71, "asymmetry": 0.08, "isotope": "2H", "quadrupole_coupling_size_MHz": 0.187, "highest_NQR_line_MHz": 0.144}, "H11": {"Vzz_1e21_V_per_m2": 2.67, "asymmetry": 0.07, "isotope": "2H", "quadrupole_coupling_size_MHz": 0.185, "highest_NQR_line_MHz": 0.142}, "H12": {"Vzz_1e21_V_per_m2": 2.77, "asymmetry": 0.02, "isotope": "2H", "quadrupole_coupling_size_MHz": 0.192, "highest_NQR_line_MHz": 0.145}, "H13": {"Vzz_1e21_V_per_m2": 1.91, "asymmetry": 0.07, "isotope": "2H", "quadrupole_coupling_size_MHz": 0.132, "highest_NQR_line_MHz": 0.101}, "H14": {"Vzz_1e21_V_per_m2": 2.78, "asymmetry": 0.02, "isotope": "2H", "quadrupole_coupling_size_MHz": 0.192, "highest_NQR_line_MHz": 0.145}, "H15": {"Vzz_1e21_V_per_m2": 2.71, "asymmetry": 0.06, "isotope": "2H", "quadrupole_coupling_size_MHz": 0.187, "highest_NQR_line_MHz": 0.143}, "H16": {"Vzz_1e21_V_per_m2": 2.87, "asymmetry": 0.02, "isotope": "2H", "quadrupole_coupling_size_MHz": 0.198, "highest_NQR_line_MHz": 0.15}, "H17": {"Vzz_1e21_V_per_m2": 1.88, "asymmetry": 0.07, "isotope": "2H", "quadrupole_coupling_size_MHz": 0.13, "highest_NQR_line_MHz": 0.1}, "B": {"Vzz_1e21_V_per_m2": -2.19, "asymmetry": 0.84, "isotope": "11B", "quadrupole_coupling_size_MHz": 2.15, "highest_NQR_line_MHz": 1.19}, "N": {"Vzz_1e21_V_per_m2": -4.35, "asymmetry": 0.04, "isotope": "14N", "quadrupole_coupling_size_MHz": 2.15, "highest_NQR_line_MHz": 1.63}, "Cl": {"Vzz_1e21_V_per_m2": 18.7, "asymmetry": 0.12, "Vzz_axis": "towards a neighbouring B", "isotope": "35Cl", "quadrupole_coupling_size_MHz": 37.0, "highest_NQR_line_MHz": 18.6}}}, "ground_state": {"method": "r²SCAN+rVV10", "program": "dft", "energy_above_hull_meV_per_atom": 116, "magnetic_order": "none"}, "notes_on_the_results": {"notes": ["Among the atoms of Cl, Vzz lies along 2 different directions.", "By Löwdin's projections, Cl's p orbital along the axis of Vzz holds 1.54 electrons, and the two across it 1.93 each on average. These counts move charge from anions to cations, so they compare only between sites with like neighbours, and to about 0.03 electron. In our tests such counts followed large changes of a gradient, but not always those of about 10%.", "Where the asymmetry is near 1, Vzz's sign and axis say little.", "The remaining notes are on the crystal's structure and ground state.", "Its volume ends 7% smaller than in the measured structure from which it began. The calculation leaves out thermal and zero-point expansion."]}, "run_times": {"this_property": ["r²SCAN+rVV10 single point with electric field gradients (52 atoms, 90 k-points): 19 s on 16 vCPUs (AMD EPYC).", "r²SCAN+rVV10 single point (52 atoms, 90 k-points): 35 s on 16 vCPUs (Intel Xeon).", "Together these used 14 vCPU-minutes."]}}